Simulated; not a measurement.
{"formula": "LiPdPt6", "space_group": "Fm-3m", "property": "optical response and colour of a metal", "method": {"name": "r²SCAN", "program": "dft", "known_error": "In our tests on 21 metals, its reflectance near 633 nm missed the measured one by 4 percentage points in the median, but by 19 to 28 in copper, TiN and AuAl₂, and in an earlier test by 38 in VN."}, "notes": ["The spectrum is that of independent particles, without local fields or spin–orbit coupling. The free electrons' damping isn't calculated, but taken as 0.1 eV. The transitions between bands are smeared by 0.1 eV, and their lifetimes, which would smooth peaks and dips, are left out.", "A reflectance is a flat surface's at normal incidence, and the colour is that of its mirror reflection in daylight. They and ε are means over polarisations. The film is free-standing and has that mean ε, and the sunlight is AM1.5G. The sphere is far smaller than the wavelength, and a value for a range is a mean over photon energy.", "The lowest plasmon is taken as the first energy at which ε₁ rises through zero with an ε₂ under 2, or under 5 if that zero is sharp."], "values": {"unscreened_plasma_energy_of_free_electrons_eV": 6.45, "lowest_plasmon_eV": null, "interband_onset_eV": null, "reflectance_percent": {"450 nm": 70, "550 nm": 77, "633 nm": 78, "650 nm": 78}, "permittivity_at_633_nm": {"ε1": -24, "ε2": 22}, "interband_ε2": {"0.5 eV": 145, "0.75 eV": 71, "1 eV": 51, "1.25 eV": 39, "1.5 eV": 30, "2 eV": 20, "3 eV": 10, "5 eV": 4.7}, "plasmonic_quality_−ε1/ε2_at_633_nm": 1.1, "colour_CIELAB": {"L*": 90, "a*": -1, "b*": 5, "C*": 5}, "sunlight_absorbed_by_an_opaque_piece_percent": 21, "daylight_through_a_10_nm_film_percent": 19, "absorption_of_a_small_sphere_in_water_um2_per_um3": {"400 to 700 nm": 13, "700 to 1350 nm": 2.1}, "mean_interband_ε2_from_800_to_2500_nm": 59}, "structure": {"cell": {"a": 7.782}, "sites": [["Li", "4a", 0, 0, 0], ["Pd", "4b", 0.5, 0.5, 0.5], ["Pt", "24d", 0, 0.25, 0.25]], "relaxed_in": "r²SCAN", "starting_structure": "a calculated one from the Open Quantum Materials Database"}, "ground_state": {"method": "r²SCAN", "program": "dft", "energy_above_hull_meV_per_atom": 0, "magnetic_order": "none"}, "notes_on_the_results": {"notes": ["The mean ε₁ first rises through zero at 6.53 eV, but with an ε₂ of 3.6 that is too damped to count as a plasmon. With such a loss a zero counts only if its width is under a fifth of its energy, and this one's width is 3.92 eV. The mean ε has no plasmon up to 24 eV.", "Up to 8 eV, the mean ε₂ of the transitions between bands has a local peak of 4.1 at 6.8 eV. It is already over 1 at 0.3 eV, the lowest energy that is looked at, so no onset is given.", "The absorption of a small sphere of it in water has no strong, clear peak between 0.5 and 5 eV, but rises to 113 μm² per μm³ by 5 eV. The sphere's plasmon needs ε₁ near −3.5 and a small ε₂."]}, "run_times": {"this_property": ["r²SCAN single point with independent-particle optics (8 atoms, 8×8×8 k-mesh, 139 bands, k·p interpolation between the k-points): 59 s on 4 vCPUs (Intel Xeon)."]}}